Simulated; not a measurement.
{"material": "amorphous Hf₀.₈B₀.₂O₁.₉ on GaN", "family": "amorphous insulators on GaN and silicon carbide", "design": {"channel": "GaN", "host": "Hf", "guest": "B", "share": 0.2, "nitrogen": 0}, "what": "one periodic stack of amorphous Hf₀.₈B₀.₂O₁.₉ and GaN(0001), with two interfaces", "formula": "Ga120Hf32B8H18N120O85", "method": "Quenched from the melt with the learned potential PET-MAD, and partly relaxed in r²SCAN with the channel's inner planes held. The barriers use this stack's line-up, HSE06 edges for the channel, and dielectric-dependent PBE0 edges for the vibrating glass. The channel is two mirrored halves, whose backs are capped with hydrogen and face each other across a gap.", "check_against_measurements": {"summary": "Barriers for holes were compared with 18 photoemission values from three groups, mostly of simple oxides on GaN. A change of insulator within one group's values was 0.63 eV off, against 1.03 eV for predicting no change, but among the metal oxides alone it was hardly better than predicting no change. Barriers for electrons failed the same check (1.6 eV off, no better than no change), and oxynitrides, the interface's own dipole and the other properties are unchecked.", "properties": {"barrier for holes": {"bar": "missed, with an error in a change of 0.63 eV, where 0.5 was allowed and predicting no change gives 1.03", "least_change_taken_as_resolved": "0.65 eV"}}, "failed": {"barrier for electrons": "an error in a change of 1.63 eV, against a bar of 0.50 and 1.60 for predicting no change"}}, "known_limit": "Against 12 measured cases on GaN and SiC, ten of this method's conduction edges were within about 0.8 eV, as often high as low. MgO's was about 3 eV too low, and that of an oxide of Al and Ti 1.5 eV too high. So a change in the barrier for electrons between insulators was no better than predicting none.", "caveats": ["By our own rule, a cell is partly crystallised if its cations' strongest Bragg peak is over half a perfect crystal's. Glassy ones have 0.15 to 0.4 of it, and some lie between.", "The hybrid's gaps of these glasses can miss those of real films by about 2 eV either way. Silica's is 9.9 eV against a measured 8.9 (Afanas'ev and Stesmans, 2000), and MgO's barriers on GaN are 2.3 eV for holes and 0.1 for electrons, against a measured 1.2 and 2.8 (Supardan and colleagues, 2019)."], "against_photoemission": "This very pair wasn't compared. In the check's HfO₂ on GaN, the barrier for holes is 0.31 eV above the median of 2 series of measurements (whose values span 1.3 eV). This design may miss by another amount.", "quench_ps": 13.8, "partly_crystallised": false, "strongest_bragg_peak_of_the_cations": 0.217, "barriers_ev": {"electrons": 2.067, "holes": 1.099}, "r2scan_gap_at_one_k_point_ev": 2.287, "largest_force_left_ev_angstrom": 0.088, "structure_from_learned_potential": {"lattice_angstrom": [[9.567, 5.524, 0.0], [-9.567, 5.524, 0.0], [0.0, 0.0, 46.763]], "sites_fractional": [["Ga", 0.0032, 0.5062, 0.5977], ["Ga", 0.1697, 0.8371, 0.5981], ["Ga", 0.0008, 0.0003, 0.6019], ["Ga", 0.167, 0.3348, 0.5999], ["Ga", 0.3339, 0.6686, 0.6001], ["Ga", 0.3352, 0.1635, 0.6001], ["Ga", 0.4951, 0.4974, 0.6024], ["Ga", 0.6691, 0.8368, 0.6011], ["Ga", 0.5069, 0.0034, 0.5973], ["Ga", 0.6698, 0.3356, 0.5992], ["Ga", 0.8394, 0.6678, 0.6008], ["Ga", 0.835, 0.1665, 0.5967], ["N", 0.1702, 0.6703, 0.5853], ["N", 0.3377, 0.0011, 0.5851], ["N", 0.1684, 0.1669, 0.5877], ["N", 0.3347, 0.501, 0.5866], ["N", 0.5026, 0.8326, 0.5862], ["N", 0.4996, 0.3352, 0.587], ["N", 0.6662, 0.6648, 0.5893], ["N", 0.8353, 0.9988, 0.5856], ["N", 0.6704, 0.1714, 0.5847], ["N", 0.8347, 0.5024, 0.5857], ["N", 0.0018, 0.8356, 0.5859], ["N", 0.002, 0.337, 0.5855], ["Ga", 0.1676, 0.6674, 0.5439], ["Ga", 0.3337, 0.0003, 0.5438], ["Ga", 0.1665, 0.1662, 0.5452], ["Ga", 0.334, 0.5001, 0.5448], ["Ga", 0.5005, 0.8327, 0.5444], ["Ga", 0.4996, 0.3339, 0.5449], ["Ga", 0.6663, 0.666, 0.5457], ["Ga", 0.8337, 0.999, 0.5443], ["Ga", 0.6671, 0.1677, 0.5435], ["Ga", 0.8333, 0.5006, 0.5442], ["Ga", 0.9999, 0.8338, 0.5445], ["Ga", 0.0007, 0.3341, 0.544], ["N", 0.0, 0.5, 0.5308], ["N", 0.1667, 0.8333, 0.5308], ["N", 0.0, 0.0, 0.5308], ["N", 0.1667, 0.3333, 0.5308], ["N", 0.3333, 0.6667, 0.5308], ["N", 0.3333, 0.1667, 0.5308], ["N", 0.5, 0.5, 0.5308], ["N", 0.6667, 0.8333, 0.5308], ["N", 0.5, 0.0, 0.5308], ["N", 0.6667, 0.3333, 0.5308], ["N", 0.8333, 0.6667, 0.5308], ["N", 0.8333, 0.1667, 0.5308], ["Ga", 0.0, 0.5, 0.4889], ["Ga", 0.1667, 0.8333, 0.4889], ["Ga", 0.0, 0.0, 0.4889], ["Ga", 0.1667, 0.3333, 0.4889], ["Ga", 0.3333, 0.6667, 0.4889], ["Ga", 0.3333, 0.1667, 0.4889], ["Ga", 0.5, 0.5, 0.4889], ["Ga", 0.6667, 0.8333, 0.4889], ["Ga", 0.5, 0.0, 0.4889], ["Ga", 0.6667, 0.3333, 0.4889], ["Ga", 0.8333, 0.6667, 0.4889], ["Ga", 0.8333, 0.1667, 0.4889], ["N", 0.1667, 0.6667, 0.4752], ["N", 0.3333, 1.0, 0.4752], ["N", 0.1667, 0.1667, 0.4752], ["N", 0.3333, 0.5, 0.4752], ["N", 0.5, 0.8333, 0.4752], ["N", 0.5, 0.3333, 0.4752], ["N", 0.6667, 0.6667, 0.4752], ["N", 0.8333, 1.0, 0.4752], ["N", 0.6667, 0.1667, 0.4752], ["N", 0.8333, 0.5, 0.4752], ["N", 0.0, 0.8333, 0.4752], ["N", 1.0, 0.3333, 0.4752], ["Ga", 0.1667, 0.6667, 0.4334], ["Ga", 0.3333, 1.0, 0.4334], ["Ga", 0.1667, 0.1667, 0.4334], ["Ga", 0.3333, 0.5, 0.4334], ["Ga", 0.5, 0.8333, 0.4334], ["Ga", 0.5, 0.3333, 0.4334], ["Ga", 0.6667, 0.6667, 0.4334], ["Ga", 0.8333, 1.0, 0.4334], ["Ga", 0.6667, 0.1667, 0.4334], ["Ga", 0.8333, 0.5, 0.4334], ["Ga", 0.0, 0.8333, 0.4334], ["Ga", 1.0, 0.3333, 0.4334], ["N", 0.0, 0.5, 0.4197], ["N", 0.1667, 0.8333, 0.4197], ["N", 0.0, 0.0, 0.4197], ["N", 0.1667, 0.3333, 0.4197], ["N", 0.3333, 0.6667, 0.4197], ["N", 0.3333, 0.1667, 0.4197], ["N", 0.5, 0.5, 0.4197], ["N", 0.6667, 0.8333, 0.4197], ["N", 0.5, 0.0, 0.4197], ["N", 0.6667, 0.3333, 0.4197], ["N", 0.8333, 0.6667, 0.4197], ["N", 0.8333, 0.1667, 0.4197], ["Ga", 0.0, 0.5, 0.3778], ["Ga", 0.1667, 0.8333, 0.3778], ["Ga", 0.0, 0.0, 0.3778], ["Ga", 0.1667, 0.3333, 0.3778], ["Ga", 0.3333, 0.6667, 0.3778], ["Ga", 0.3333, 0.1667, 0.3778], ["Ga", 0.5, 0.5, 0.3778], ["Ga", 0.6667, 0.8333, 0.3778], ["Ga", 0.5, 0.0, 0.3778], ["Ga", 0.6667, 0.3333, 0.3778], ["Ga", 0.8333, 0.6667, 0.3778], ["Ga", 0.8333, 0.1667, 0.3778], ["N", 0.1667, 0.6667, 0.3641], ["N", 0.3333, 1.0, 0.3641], ["N", 0.1667, 0.1667, 0.3641], ["N", 0.3333, 0.5, 0.3641], ["N", 0.5, 0.8333, 0.3641], ["N", 0.5, 0.3333, 0.3641], ["N", 0.6667, 0.6667, 0.3641], ["N", 0.8333, 1.0, 0.3641], ["N", 0.6667, 0.1667, 0.3641], ["N", 0.8333, 0.5, 0.3641], ["N", 0.0, 0.8333, 0.3641], ["N", 1.0, 0.3333, 0.3641], ["H", 0.3333, 1.0, 0.3423], ["H", 0.1667, 0.1667, 0.3423], ["H", 0.3333, 0.5, 0.3423], ["H", 0.5, 0.8333, 0.3423], ["H", 0.6667, 0.6667, 0.3423], ["H", 0.6667, 0.1667, 0.3423], ["H", 0.8333, 0.5, 0.3423], ["H", 0.0, 0.8333, 0.3423], ["H", 1.0, 0.3333, 0.3423], ["Ga", 0.998, 0.4998, 0.0005], ["Ga", 0.1709, 0.8339, 0.9999], ["Ga", 0.0039, 0.0015, 0.0003], ["Ga", 0.167, 0.3324, 0.0003], ["Ga", 0.3348, 0.6633, 0.9994], ["Ga", 0.3335, 0.1656, 0.9999], ["Ga", 0.5014, 0.4977, 0.0015], ["Ga", 0.6721, 0.8315, 0.0019], ["Ga", 0.5013, 0.0013, 0.999], ["Ga", 0.6679, 0.3293, 0.999], ["Ga", 0.8309, 0.6633, 0.0027], ["Ga", 0.8302, 0.1595, 0.9986], ["N", 0.1683, 0.6651, 0.0136], ["N", 0.3353, 0.9991, 0.0141], ["N", 0.1689, 0.1687, 0.014], ["N", 0.3327, 0.4978, 0.0142], ["N", 0.5022, 0.8328, 0.012], ["N", 0.5026, 0.3305, 0.0133], ["N", 0.6657, 0.6641, 0.0156], ["N", 0.8361, 1.0, 0.0145], ["N", 0.668, 0.1644, 0.0135], ["N", 0.8312, 0.497, 0.0143], ["N", 0.0019, 0.8316, 0.0131], ["N", 0.997, 0.3302, 0.0121], ["Ga", 0.1671, 0.6667, 0.0553], ["Ga", 0.3339, 0.0001, 0.0554], ["Ga", 0.1674, 0.1672, 0.0555], ["Ga", 0.3331, 0.4999, 0.0556], ["Ga", 0.5, 0.8335, 0.0549], ["Ga", 0.5006, 0.3326, 0.0552], ["Ga", 0.6663, 0.6663, 0.0565], ["Ga", 0.8341, 0.0008, 0.0557], ["Ga", 0.667, 0.1664, 0.0551], ["Ga", 0.8327, 0.4989, 0.0558], ["Ga", 0.0009, 0.8337, 0.0554], ["Ga", 0.9992, 0.3324, 0.0548], ["N", 0.0, 0.5, 0.0692], ["N", 0.1667, 0.8333, 0.0692], ["N", 0.0, 0.0, 0.0692], ["N", 0.1667, 0.3333, 0.0692], ["N", 0.3333, 0.6667, 0.0692], ["N", 0.3333, 0.1667, 0.0692], ["N", 0.5, 0.5, 0.0692], ["N", 0.6667, 0.8333, 0.0692], ["N", 0.5, 0.0, 0.0692], ["N", 0.6667, 0.3333, 0.0692], ["N", 0.8333, 0.6667, 0.0692], ["N", 0.8333, 0.1667, 0.0692], ["Ga", 0.0, 0.5, 0.1111], ["Ga", 0.1667, 0.8333, 0.1111], ["Ga", 0.0, 0.0, 0.1111], ["Ga", 0.1667, 0.3333, 0.1111], ["Ga", 0.3333, 0.6667, 0.1111], ["Ga", 0.3333, 0.1667, 0.1111], ["Ga", 0.5, 0.5, 0.1111], ["Ga", 0.6667, 0.8333, 0.1111], ["Ga", 0.5, 0.0, 0.1111], ["Ga", 0.6667, 0.3333, 0.1111], ["Ga", 0.8333, 0.6667, 0.1111], ["Ga", 0.8333, 0.1667, 0.1111], ["N", 0.1667, 0.6667, 0.1248], ["N", 0.3333, 1.0, 0.1248], ["N", 0.1667, 0.1667, 0.1248], ["N", 0.3333, 0.5, 0.1248], ["N", 0.5, 0.8333, 0.1248], ["N", 0.5, 0.3333, 0.1248], ["N", 0.6667, 0.6667, 0.1248], ["N", 0.8333, 1.0, 0.1248], ["N", 0.6667, 0.1667, 0.1248], ["N", 0.8333, 0.5, 0.1248], ["N", 0.0, 0.8333, 0.1248], ["N", 1.0, 0.3333, 0.1248], ["Ga", 0.1667, 0.6667, 0.1666], ["Ga", 0.3333, 1.0, 0.1666], ["Ga", 0.1667, 0.1667, 0.1666], ["Ga", 0.3333, 0.5, 0.1666], ["Ga", 0.5, 0.8333, 0.1666], ["Ga", 0.5, 0.3333, 0.1666], ["Ga", 0.6667, 0.6667, 0.1666], ["Ga", 0.8333, 1.0, 0.1666], ["Ga", 0.6667, 0.1667, 0.1666], ["Ga", 0.8333, 0.5, 0.1666], ["Ga", 0.0, 0.8333, 0.1666], ["Ga", 1.0, 0.3333, 0.1666], ["N", 0.0, 0.5, 0.1803], ["N", 0.1667, 0.8333, 0.1803], ["N", 0.0, 0.0, 0.1803], ["N", 0.1667, 0.3333, 0.1803], ["N", 0.3333, 0.6667, 0.1803], ["N", 0.3333, 0.1667, 0.1803], ["N", 0.5, 0.5, 0.1803], ["N", 0.6667, 0.8333, 0.1803], ["N", 0.5, 0.0, 0.1803], ["N", 0.6667, 0.3333, 0.1803], ["N", 0.8333, 0.6667, 0.1803], ["N", 0.8333, 0.1667, 0.1803], ["Ga", 0.0, 0.5, 0.2222], ["Ga", 0.1667, 0.8333, 0.2222], ["Ga", 0.0, 0.0, 0.2222], ["Ga", 0.1667, 0.3333, 0.2222], ["Ga", 0.3333, 0.6667, 0.2222], ["Ga", 0.3333, 0.1667, 0.2222], ["Ga", 0.5, 0.5, 0.2222], ["Ga", 0.6667, 0.8333, 0.2222], ["Ga", 0.5, 0.0, 0.2222], ["Ga", 0.6667, 0.3333, 0.2222], ["Ga", 0.8333, 0.6667, 0.2222], ["Ga", 0.8333, 0.1667, 0.2222], ["N", 0.1667, 0.6667, 0.2358], ["N", 0.3333, 1.0, 0.2358], ["N", 0.1667, 0.1667, 0.2358], ["N", 0.3333, 0.5, 0.2358], ["N", 0.5, 0.8333, 0.2358], ["N", 0.5, 0.3333, 0.2358], ["N", 0.6667, 0.6667, 0.2358], ["N", 0.8333, 1.0, 0.2358], ["N", 0.6667, 0.1667, 0.2358], ["N", 0.8333, 0.5, 0.2358], ["N", 0.0, 0.8333, 0.2358], ["N", 1.0, 0.3333, 0.2358], ["H", 0.3333, 1.0, 0.2577], ["H", 0.1667, 0.1667, 0.2577], ["H", 0.3333, 0.5, 0.2577], ["H", 0.5, 0.8333, 0.2577], ["H", 0.6667, 0.6667, 0.2577], ["H", 0.6667, 0.1667, 0.2577], ["H", 0.8333, 0.5, 0.2577], ["H", 0.0, 0.8333, 0.2577], ["H", 1.0, 0.3333, 0.2577], ["O", 0.9314, 0.5166, 0.694], ["Hf", 0.3693, 0.9783, 0.6617], ["O", 0.5276, 0.5086, 0.8629], ["O", 0.5449, 0.8182, 0.7423], ["O", 0.8054, 0.1233, 0.9589], ["O", 0.3392, 0.0037, 0.8159], ["B", 0.0881, 0.4037, 0.7629], ["O", 0.0079, 0.0135, 0.9618], ["O", 0.988, 0.9929, 0.8994], ["O", 0.2054, 0.8388, 0.9605], ["B", 0.4581, 0.9951, 0.8174], ["Hf", 0.9269, 0.1064, 0.786], ["O", 0.5099, 0.0297, 0.9594], ["O", 0.8022, 0.9795, 0.7555], ["O", 0.7035, 0.8319, 0.8622], ["Hf", 0.7502, 0.2792, 0.8283], ["Hf", 0.6976, 0.0247, 0.6651], ["O", 0.5174, 0.9512, 0.6868], ["B", 0.1101, 0.3476, 0.9353], ["O", 0.6208, 0.3361, 0.8474], ["Hf", 0.5181, 0.4907, 0.821], ["O", 0.9559, 0.7693, 0.691], ["O", 0.1191, 0.7464, 0.8607], ["O", 0.3283, 0.6601, 0.6391], ["O", 0.8287, 0.3417, 0.912], ["O", 0.7551, 0.6779, 0.7474], ["O", 0.1524, 0.3538, 0.6388], ["O", 0.382, 0.5484, 0.8118], ["O", 0.4452, 0.2429, 0.7552], ["O", 0.4401, 0.1476, 0.6888], ["Hf", 0.1707, 0.1731, 0.8897], ["O", 0.7852, 0.0874, 0.9025], ["O", 0.5315, 0.0114, 0.6365], ["O", 0.6154, 0.4027, 0.6979], ["O", 0.9998, 0.2745, 0.7516], ["O", 0.7707, 0.1679, 0.7928], ["O", 0.7967, 0.6487, 0.9625], ["Hf", 0.0488, 0.8314, 0.8877], ["O", 0.5074, 0.6609, 0.9108], ["Hf", 0.5562, 0.2175, 0.7258], ["Hf", 0.8204, 0.4972, 0.9336], ["O", 0.3627, 0.147, 0.639], ["O", 0.9627, 0.7307, 0.8101], ["O", 0.5163, 0.1886, 0.912], ["B", 0.256, 0.5293, 0.8035], ["O", 0.4639, 0.008, 0.7395], ["Hf", 0.0351, 0.6068, 0.8313], ["O", 0.324, 0.2118, 0.8592], ["O", 0.6031, 0.4318, 0.7851], ["O", 0.8546, 0.7174, 0.869], ["Hf", 0.8408, 0.8274, 0.6634], ["Hf", 0.6627, 0.6677, 0.8888], ["O", 0.1868, 0.8454, 0.6376], ["Hf", 0.9841, 0.3502, 0.658], ["Hf", 0.2319, 0.0973, 0.8229], ["Hf", 0.5115, 0.3245, 0.8833], ["O", 0.2219, 0.0113, 0.9028], ["O", 0.3211, 0.1457, 0.9614], ["Hf", 0.7958, 0.5823, 0.7126], ["O", 0.5382, 0.9694, 0.9046], ["B", 0.4759, 0.3145, 0.7797], ["O", 0.5621, 0.0681, 0.8378], ["O", 0.2976, 0.8101, 0.91], ["Hf", 0.0468, 0.6911, 0.6658], ["Hf", 0.6737, 0.1536, 0.9317], ["O", 0.8296, 0.2268, 0.6868], ["Hf", 0.1662, 0.6624, 0.9379], ["Hf", 0.6422, 0.9739, 0.8667], ["Hf", 0.8662, 0.829, 0.8332], ["Hf", 0.378, 0.5107, 0.9352], ["Hf", 0.5133, 0.3244, 0.6606], ["O", 0.8719, 0.684, 0.6402], ["O", 0.4331, 0.8206, 0.8671], ["O", 0.7191, 0.8261, 0.9635], ["O", 0.3413, 0.339, 0.909], ["O", 0.5007, 0.507, 0.9629], ["O", 0.6888, 0.8584, 0.6411], ["O", 0.8077, 0.1652, 0.8524], ["O", 0.6694, 0.4925, 0.907], ["O", 0.9334, 0.4253, 0.854], ["O", 0.0065, 0.5213, 0.638], ["B", 0.0904, 0.6443, 0.7501], ["O", 0.3201, 0.6441, 0.9595], ["O", 0.3959, 0.6534, 0.6985], ["O", 0.6942, 0.6798, 0.6944], ["O", 0.2238, 0.7336, 0.7459], ["O", 0.84, 0.1689, 0.636], ["O", 0.1905, 0.596, 0.8137], ["O", 0.7056, 0.6567, 0.8113], ["O", 0.4538, 0.4625, 0.6446], ["O", 0.0346, 0.2252, 0.9207], ["O", 0.9787, 0.6637, 0.7513], ["O", 0.9916, 0.5303, 0.9615], ["Hf", 0.3795, 0.8085, 0.7177], ["O", 0.0696, 0.9659, 0.8485], ["Hf", 0.8149, 0.5923, 0.782], ["O", 0.7006, 0.3286, 0.9597], ["Hf", 0.8816, 0.0062, 0.9331], ["O", 0.7608, 0.4152, 0.7396], ["O", 0.7894, 0.9471, 0.6926], ["O", 0.0931, 0.263, 0.8654], ["O", 0.1002, 0.1036, 0.7944], ["O", 0.9996, 0.667, 0.9159], ["Hf", 0.3158, 0.5253, 0.6663], ["B", 0.4143, 0.8571, 0.8933], ["B", 0.7619, 0.7419, 0.9509], ["O", 0.1852, 0.4248, 0.7825], ["O", 0.1262, 0.4303, 0.6882], ["O", 0.9832, 0.9799, 0.6405], ["O", 0.8285, 0.9655, 0.8147], ["O", 0.8585, 0.4608, 0.8039], ["O", 0.1783, 0.3566, 0.9601], ["O", 0.1479, 0.4687, 0.9197], ["Hf", 0.9425, 0.2843, 0.8828], ["O", 0.713, 0.1747, 0.7356], ["O", 0.4902, 0.9296, 0.7966], ["Hf", 0.8904, 0.3453, 0.7235], ["O", 0.7961, 0.7805, 0.9229], ["Hf", 0.6191, 0.0085, 0.7643], ["Hf", 0.3435, 0.0249, 0.9362], ["Hf", 0.708, 0.8125, 0.7271], ["O", 0.2377, 0.8067, 0.6873], ["O", 0.3874, 0.2885, 0.8026], ["O", 0.0527, 0.4987, 0.7515], ["O", 0.6672, 0.3489, 0.6382]]}, "structure_after_r2scan": {"lattice_angstrom": [[9.567, 5.524, 0.0], [-9.567, 5.524, 0.0], [0.0, 0.0, 46.763]], "sites_fractional": [["Ga", 0.0023, 0.5047, 0.5986], ["Ga", 0.168, 0.8367, 0.5983], ["Ga", 0.0001, 0.0006, 0.6022], ["Ga", 0.1678, 0.3357, 0.6008], ["Ga", 0.3347, 0.6702, 0.6], ["Ga", 0.3342, 0.1634, 0.5997], ["Ga", 0.4954, 0.4984, 0.602], ["Ga", 0.669, 0.8387, 0.601], ["Ga", 0.5063, 0.0041, 0.5975], ["Ga", 0.669, 0.3356, 0.5998], ["Ga", 0.8389, 0.6687, 0.6008], ["Ga", 0.8356, 0.1683, 0.598], ["N", 0.169, 0.6695, 0.5858], ["N", 0.3368, 0.0005, 0.5852], ["N", 0.1677, 0.1677, 0.5878], ["N", 0.3346, 0.5021, 0.5868], ["N", 0.5027, 0.8343, 0.586], ["N", 0.4996, 0.3356, 0.5869], ["N", 0.6663, 0.6663, 0.5891], ["N", 0.8356, 0.0012, 0.5859], ["N", 0.6707, 0.172, 0.5851], ["N", 0.8346, 0.5023, 0.5861], ["N", 0.0013, 0.8363, 0.5859], ["N", 0.0028, 0.3374, 0.586], ["Ga", 0.1673, 0.6671, 0.5442], ["Ga", 0.3337, 0.0001, 0.5439], ["Ga", 0.1662, 0.1664, 0.5453], ["Ga", 0.3337, 0.5001, 0.5449], ["Ga", 0.5006, 0.833, 0.5444], ["Ga", 0.4998, 0.334, 0.5449], ["Ga", 0.6664, 0.6664, 0.5457], ["Ga", 0.8339, 0.9997, 0.5446], ["Ga", 0.6674, 0.1679, 0.5439], ["Ga", 0.8334, 0.5005, 0.5445], ["Ga", 0.9999, 0.8341, 0.5446], ["Ga", 0.0007, 0.334, 0.5444], ["N", 0.0, 0.5, 0.5308], ["N", 0.1667, 0.8333, 0.5308], ["N", 0.0, 0.0, 0.5308], ["N", 0.1667, 0.3333, 0.5308], ["N", 0.3333, 0.6667, 0.5308], ["N", 0.3333, 0.1667, 0.5308], ["N", 0.5, 0.5, 0.5308], ["N", 0.6667, 0.8333, 0.5308], ["N", 0.5, 0.0, 0.5308], ["N", 0.6667, 0.3333, 0.5308], ["N", 0.8333, 0.6667, 0.5308], ["N", 0.8333, 0.1667, 0.5308], ["Ga", 0.0, 0.5, 0.4889], ["Ga", 0.1667, 0.8333, 0.4889], ["Ga", 0.0, 0.0, 0.4889], ["Ga", 0.1667, 0.3333, 0.4889], ["Ga", 0.3333, 0.6667, 0.4889], ["Ga", 0.3333, 0.1667, 0.4889], ["Ga", 0.5, 0.5, 0.4889], ["Ga", 0.6667, 0.8333, 0.4889], ["Ga", 0.5, 0.0, 0.4889], ["Ga", 0.6667, 0.3333, 0.4889], ["Ga", 0.8333, 0.6667, 0.4889], ["Ga", 0.8333, 0.1667, 0.4889], ["N", 0.1667, 0.6667, 0.4752], ["N", 0.3333, 1.0, 0.4752], ["N", 0.1667, 0.1667, 0.4752], ["N", 0.3333, 0.5, 0.4752], ["N", 0.5, 0.8333, 0.4752], ["N", 0.5, 0.3333, 0.4752], ["N", 0.6667, 0.6667, 0.4752], ["N", 0.8333, 1.0, 0.4752], ["N", 0.6667, 0.1667, 0.4752], ["N", 0.8333, 0.5, 0.4752], ["N", 0.0, 0.8333, 0.4752], ["N", 1.0, 0.3333, 0.4752], ["Ga", 0.1667, 0.6667, 0.4334], ["Ga", 0.3333, 1.0, 0.4334], ["Ga", 0.1667, 0.1667, 0.4334], ["Ga", 0.3333, 0.5, 0.4334], ["Ga", 0.5, 0.8333, 0.4334], ["Ga", 0.5, 0.3333, 0.4334], ["Ga", 0.6667, 0.6667, 0.4334], ["Ga", 0.8333, 1.0, 0.4334], ["Ga", 0.6667, 0.1667, 0.4334], ["Ga", 0.8333, 0.5, 0.4334], ["Ga", 0.0, 0.8333, 0.4334], ["Ga", 1.0, 0.3333, 0.4334], ["N", 0.0, 0.5, 0.4197], ["N", 0.1667, 0.8333, 0.4197], ["N", 0.0, 0.0, 0.4197], ["N", 0.1667, 0.3333, 0.4197], ["N", 0.3333, 0.6667, 0.4197], ["N", 0.3333, 0.1667, 0.4197], ["N", 0.5, 0.5, 0.4197], ["N", 0.6667, 0.8333, 0.4197], ["N", 0.5, 0.0, 0.4197], ["N", 0.6667, 0.3333, 0.4197], ["N", 0.8333, 0.6667, 0.4197], ["N", 0.8333, 0.1667, 0.4197], ["Ga", 0.0, 0.5, 0.3778], ["Ga", 0.1667, 0.8333, 0.3778], ["Ga", 0.0, 0.0, 0.3778], ["Ga", 0.1667, 0.3333, 0.3778], ["Ga", 0.3333, 0.6667, 0.3778], ["Ga", 0.3333, 0.1667, 0.3778], ["Ga", 0.5, 0.5, 0.3778], ["Ga", 0.6667, 0.8333, 0.3778], ["Ga", 0.5, 0.0, 0.3778], ["Ga", 0.6667, 0.3333, 0.3778], ["Ga", 0.8333, 0.6667, 0.3778], ["Ga", 0.8333, 0.1667, 0.3778], ["N", 0.1667, 0.6667, 0.3641], ["N", 0.3333, 1.0, 0.3641], ["N", 0.1667, 0.1667, 0.3641], ["N", 0.3333, 0.5, 0.3641], ["N", 0.5, 0.8333, 0.3641], ["N", 0.5, 0.3333, 0.3641], ["N", 0.6667, 0.6667, 0.3641], ["N", 0.8333, 1.0, 0.3641], ["N", 0.6667, 0.1667, 0.3641], ["N", 0.8333, 0.5, 0.3641], ["N", 0.0, 0.8333, 0.3641], ["N", 1.0, 0.3333, 0.3641], ["H", 0.3333, 1.0, 0.3423], ["H", 0.1667, 0.1667, 0.3423], ["H", 0.3333, 0.5, 0.3423], ["H", 0.5, 0.8333, 0.3423], ["H", 0.6667, 0.6667, 0.3423], ["H", 0.6667, 0.1667, 0.3423], ["H", 0.8333, 0.5, 0.3423], ["H", 0.0, 0.8333, 0.3423], ["H", 1.0, 0.3333, 0.3423], ["Ga", 0.9951, 0.4995, 0.0002], ["Ga", 0.1687, 0.8334, 0.9999], ["Ga", 0.0014, 0.0015, 0.9999], ["Ga", 0.1639, 0.3321, 0.0001], ["Ga", 0.3319, 0.6629, 0.9991], ["Ga", 0.3307, 0.165, 0.9998], ["Ga", 0.4984, 0.4975, 0.0011], ["Ga", 0.6696, 0.831, 0.0017], ["Ga", 0.4988, 0.0013, 0.9989], ["Ga", 0.6657, 0.3292, 0.9989], ["Ga", 0.8286, 0.6632, 0.0022], ["Ga", 0.8268, 0.1587, 0.9984], ["N", 0.1659, 0.6645, 0.0135], ["N", 0.3332, 0.9988, 0.0141], ["N", 0.1663, 0.1683, 0.0139], ["N", 0.3301, 0.4975, 0.0141], ["N", 0.5, 0.8326, 0.0118], ["N", 0.5003, 0.3304, 0.0131], ["N", 0.6636, 0.6636, 0.0155], ["N", 0.8337, 0.9996, 0.0144], ["N", 0.6656, 0.1643, 0.0135], ["N", 0.829, 0.4972, 0.0142], ["N", 0.9997, 0.8316, 0.0129], ["N", 0.9942, 0.3298, 0.012], ["Ga", 0.1668, 0.6666, 0.0552], ["Ga", 0.3337, 0.0, 0.0554], ["Ga", 0.167, 0.1672, 0.0554], ["Ga", 0.3328, 0.4998, 0.0555], ["Ga", 0.4997, 0.8335, 0.0547], ["Ga", 0.5004, 0.3327, 0.055], ["Ga", 0.666, 0.6662, 0.0564], ["Ga", 0.8338, 0.0007, 0.0556], ["Ga", 0.6667, 0.1664, 0.055], ["Ga", 0.8324, 0.4991, 0.0557], ["Ga", 0.0005, 0.8336, 0.0552], ["Ga", 0.9988, 0.3324, 0.0547], ["N", 0.0, 0.5, 0.0692], ["N", 0.1667, 0.8333, 0.0692], ["N", 0.0, 0.0, 0.0692], ["N", 0.1667, 0.3333, 0.0692], ["N", 0.3333, 0.6667, 0.0692], ["N", 0.3333, 0.1667, 0.0692], ["N", 0.5, 0.5, 0.0692], ["N", 0.6667, 0.8333, 0.0692], ["N", 0.5, 0.0, 0.0692], ["N", 0.6667, 0.3333, 0.0692], ["N", 0.8333, 0.6667, 0.0692], ["N", 0.8333, 0.1667, 0.0692], ["Ga", 0.0, 0.5, 0.1111], ["Ga", 0.1667, 0.8333, 0.1111], ["Ga", 0.0, 0.0, 0.1111], ["Ga", 0.1667, 0.3333, 0.1111], ["Ga", 0.3333, 0.6667, 0.1111], ["Ga", 0.3333, 0.1667, 0.1111], ["Ga", 0.5, 0.5, 0.1111], ["Ga", 0.6667, 0.8333, 0.1111], ["Ga", 0.5, 0.0, 0.1111], ["Ga", 0.6667, 0.3333, 0.1111], ["Ga", 0.8333, 0.6667, 0.1111], ["Ga", 0.8333, 0.1667, 0.1111], ["N", 0.1667, 0.6667, 0.1248], ["N", 0.3333, 1.0, 0.1248], ["N", 0.1667, 0.1667, 0.1248], ["N", 0.3333, 0.5, 0.1248], ["N", 0.5, 0.8333, 0.1248], ["N", 0.5, 0.3333, 0.1248], ["N", 0.6667, 0.6667, 0.1248], ["N", 0.8333, 1.0, 0.1248], ["N", 0.6667, 0.1667, 0.1248], ["N", 0.8333, 0.5, 0.1248], ["N", 0.0, 0.8333, 0.1248], ["N", 1.0, 0.3333, 0.1248], ["Ga", 0.1667, 0.6667, 0.1666], ["Ga", 0.3333, 1.0, 0.1666], ["Ga", 0.1667, 0.1667, 0.1666], ["Ga", 0.3333, 0.5, 0.1666], ["Ga", 0.5, 0.8333, 0.1666], ["Ga", 0.5, 0.3333, 0.1666], ["Ga", 0.6667, 0.6667, 0.1666], ["Ga", 0.8333, 1.0, 0.1666], ["Ga", 0.6667, 0.1667, 0.1666], ["Ga", 0.8333, 0.5, 0.1666], ["Ga", 0.0, 0.8333, 0.1666], ["Ga", 1.0, 0.3333, 0.1666], ["N", 0.0, 0.5, 0.1803], ["N", 0.1667, 0.8333, 0.1803], ["N", 0.0, 0.0, 0.1803], ["N", 0.1667, 0.3333, 0.1803], ["N", 0.3333, 0.6667, 0.1803], ["N", 0.3333, 0.1667, 0.1803], ["N", 0.5, 0.5, 0.1803], ["N", 0.6667, 0.8333, 0.1803], ["N", 0.5, 0.0, 0.1803], ["N", 0.6667, 0.3333, 0.1803], ["N", 0.8333, 0.6667, 0.1803], ["N", 0.8333, 0.1667, 0.1803], ["Ga", 0.0, 0.5, 0.2222], ["Ga", 0.1667, 0.8333, 0.2222], ["Ga", 0.0, 0.0, 0.2222], ["Ga", 0.1667, 0.3333, 0.2222], ["Ga", 0.3333, 0.6667, 0.2222], ["Ga", 0.3333, 0.1667, 0.2222], ["Ga", 0.5, 0.5, 0.2222], ["Ga", 0.6667, 0.8333, 0.2222], ["Ga", 0.5, 0.0, 0.2222], ["Ga", 0.6667, 0.3333, 0.2222], ["Ga", 0.8333, 0.6667, 0.2222], ["Ga", 0.8333, 0.1667, 0.2222], ["N", 0.1667, 0.6667, 0.2358], ["N", 0.3333, 1.0, 0.2358], ["N", 0.1667, 0.1667, 0.2358], ["N", 0.3333, 0.5, 0.2358], ["N", 0.5, 0.8333, 0.2358], ["N", 0.5, 0.3333, 0.2358], ["N", 0.6667, 0.6667, 0.2358], ["N", 0.8333, 1.0, 0.2358], ["N", 0.6667, 0.1667, 0.2358], ["N", 0.8333, 0.5, 0.2358], ["N", 0.0, 0.8333, 0.2358], ["N", 1.0, 0.3333, 0.2358], ["H", 0.3333, 1.0, 0.2577], ["H", 0.1667, 0.1667, 0.2577], ["H", 0.3333, 0.5, 0.2577], ["H", 0.5, 0.8333, 0.2577], ["H", 0.6667, 0.6667, 0.2577], ["H", 0.6667, 0.1667, 0.2577], ["H", 0.8333, 0.5, 0.2577], ["H", 0.0, 0.8333, 0.2577], ["H", 1.0, 0.3333, 0.2577], ["O", 0.9181, 0.5097, 0.695], ["Hf", 0.3634, 0.977, 0.6616], ["O", 0.5201, 0.504, 0.8607], ["O", 0.5105, 0.8078, 0.746], ["O", 0.7961, 0.1206, 0.959], ["O", 0.3329, 0.0172, 0.8165], ["B", 0.0755, 0.4098, 0.7614], ["O", 0.9986, 0.0108, 0.9615], ["O", 0.9777, 0.9904, 0.8994], ["O", 0.1995, 0.8359, 0.9606], ["B", 0.4459, 0.9979, 0.8173], ["Hf", 0.9031, 0.0915, 0.7825], ["O", 0.5032, 0.0283, 0.9594], ["O", 0.7691, 0.9641, 0.7531], ["O", 0.695, 0.8295, 0.862], ["Hf", 0.7407, 0.2738, 0.8284], ["Hf", 0.6942, 0.0275, 0.6656], ["O", 0.5122, 0.9555, 0.6876], ["B", 0.1016, 0.3457, 0.9353], ["O", 0.6177, 0.3196, 0.8513], ["Hf", 0.4966, 0.5119, 0.8192], ["O", 0.9482, 0.7666, 0.691], ["O", 0.1062, 0.7446, 0.8595], ["O", 0.3394, 0.672, 0.6392], ["O", 0.8218, 0.3399, 0.9117], ["O", 0.7214, 0.6692, 0.7447], ["O", 0.1596, 0.358, 0.6398], ["O", 0.3671, 0.5774, 0.8106], ["O", 0.4208, 0.2374, 0.758], ["O", 0.4215, 0.1433, 0.689], ["Hf", 0.1615, 0.1706, 0.8903], ["O", 0.7745, 0.0831, 0.9023], ["O", 0.5282, 0.0129, 0.6368], ["O", 0.5993, 0.394, 0.6984], ["O", 0.9869, 0.2774, 0.7516], ["O", 0.7586, 0.1627, 0.7914], ["O", 0.7908, 0.6468, 0.9622], ["Hf", 0.0374, 0.8281, 0.8872], ["O", 0.4988, 0.6568, 0.9098], ["Hf", 0.5291, 0.2158, 0.7269], ["Hf", 0.8124, 0.4949, 0.9329], ["O", 0.3572, 0.1451, 0.6385], ["O", 0.9433, 0.7294, 0.8085], ["O", 0.5066, 0.1885, 0.913], ["B", 0.2414, 0.5484, 0.7999], ["O", 0.4382, 0.0019, 0.7391], ["Hf", 0.0113, 0.6062, 0.8303], ["O", 0.312, 0.2065, 0.86], ["O", 0.5734, 0.4432, 0.7842], ["O", 0.8448, 0.7141, 0.8677], ["Hf", 0.837, 0.828, 0.6637], ["Hf", 0.6532, 0.6616, 0.8879], ["O", 0.18, 0.8421, 0.6377], ["Hf", 0.9967, 0.3551, 0.6605], ["Hf", 0.2167, 0.1012, 0.8227], ["Hf", 0.5009, 0.3195, 0.8832], ["O", 0.2106, 0.0064, 0.9031], ["O", 0.3131, 0.1418, 0.9616], ["Hf", 0.7821, 0.5814, 0.7122], ["O", 0.526, 0.9704, 0.9039], ["B", 0.4496, 0.32, 0.7808], ["O", 0.5528, 0.0628, 0.8375], ["O", 0.2874, 0.8054, 0.9094], ["Hf", 0.0386, 0.6871, 0.6661], ["Hf", 0.6651, 0.1517, 0.9313], ["O", 0.8445, 0.2261, 0.6893], ["Hf", 0.1585, 0.6602, 0.9377], ["Hf", 0.633, 0.9708, 0.8664], ["Hf", 0.855, 0.8319, 0.8325], ["Hf", 0.37, 0.5094, 0.9347], ["Hf", 0.5047, 0.3211, 0.6604], ["O", 0.8691, 0.6842, 0.6401], ["O", 0.4246, 0.816, 0.8669], ["O", 0.7121, 0.8232, 0.9632], ["O", 0.331, 0.337, 0.9095], ["O", 0.4931, 0.5078, 0.9627], ["O", 0.6868, 0.8631, 0.6407], ["O", 0.8002, 0.1598, 0.852], ["O", 0.6599, 0.4898, 0.9066], ["O", 0.925, 0.421, 0.8524], ["O", 0.0043, 0.5167, 0.639], ["B", 0.065, 0.6419, 0.749], ["O", 0.3128, 0.6431, 0.9595], ["O", 0.4425, 0.6796, 0.6992], ["O", 0.6815, 0.6659, 0.6902], ["O", 0.199, 0.7264, 0.7438], ["O", 0.8409, 0.177, 0.6374], ["O", 0.1612, 0.6002, 0.8094], ["O", 0.6898, 0.6649, 0.81], ["O", 0.4555, 0.4654, 0.644], ["O", 0.0232, 0.2234, 0.9209], ["O", 0.9552, 0.6651, 0.7499], ["O", 0.9849, 0.5295, 0.9614], ["Hf", 0.367, 0.8144, 0.7189], ["O", 0.0575, 0.9657, 0.8482], ["Hf", 0.7892, 0.5899, 0.7808], ["O", 0.6951, 0.3286, 0.9597], ["Hf", 0.8709, 0.0027, 0.933], ["O", 0.738, 0.416, 0.7415], ["O", 0.7686, 0.9331, 0.6927], ["O", 0.0852, 0.2608, 0.8656], ["O", 0.0808, 0.0998, 0.7937], ["O", 0.9911, 0.665, 0.9156], ["Hf", 0.3367, 0.5452, 0.6668], ["B", 0.4043, 0.8546, 0.8927], ["B", 0.754, 0.7382, 0.9504], ["O", 0.1882, 0.448, 0.7778], ["O", 0.1535, 0.4652, 0.6875], ["O", 0.9803, 0.9807, 0.6408], ["O", 0.81, 0.9618, 0.8133], ["O", 0.8262, 0.4578, 0.8043], ["O", 0.1703, 0.3549, 0.9601], ["O", 0.1409, 0.4674, 0.9198], ["Hf", 0.9334, 0.2813, 0.8822], ["O", 0.6846, 0.1716, 0.7348], ["O", 0.4705, 0.9296, 0.796], ["Hf", 0.8647, 0.3406, 0.7252], ["O", 0.785, 0.7749, 0.9222], ["Hf", 0.6001, 0.0029, 0.764], ["Hf", 0.3353, 0.0219, 0.936], ["Hf", 0.6507, 0.7812, 0.7225], ["O", 0.2315, 0.8017, 0.6866], ["O", 0.3649, 0.3013, 0.8043], ["O", 0.0245, 0.4966, 0.7522], ["O", 0.6602, 0.3446, 0.6389]]}, "definitions": "The barrier for holes is the channel's valence edge less the insulator's, and that for electrons is the insulator's conduction edge less the channel's. By our own rule, the glass's valence edge passes over one filled level for every 20 anions, which in oxides usually puts it 0.2 to 0.7 eV under the highest, and with nitrogen can put it further. Its conduction edge passes over up to as many empty levels that are spread over fewer than ten atoms.", "run_times": ["r²SCAN and HSE06 on the channel's crystal (4 atoms): 11 s on 16 vCPUs (Intel Xeon).", "melt, quench and vibrations of the glass with PET-MAD, 6 runs (116 atoms): 1,076 to 4,463 s each on 4 vCPUs (AMD EPYC, Intel Xeon).", "r²SCAN relaxation of the glass in the DFT code, 6 runs (116 atoms): 196 to 1,174 s each on 16 vCPUs (AMD EPYC, Intel Xeon).", "levels of the glass in the DFT code, once with HSE06 and twice with dielectric-dependent PBE0, 6 runs (116 atoms): 834 to 1,668 s each on 16 vCPUs (Intel Xeon).", "melt and quench of the insulator on the channel with PET-MAD, 10 runs (293 atoms): 822 to 1,838 s each on 16 vCPUs (AMD EPYC, Intel Xeon).", "r²SCAN relaxation of the stack in the DFT code, 10 runs (383 atoms): 527 to 938 s each on 16 vCPUs (AMD EPYC, Intel Xeon)."]}